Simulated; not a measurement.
{"formula": "Ca2CeHfAs4", "space_group": "P2/m", "property": "effective masses", "method": {"name": "r²SCAN without spin–orbit coupling or phonons, as the bare bands' conductivity masses, averaged over each edge's carriers at 300 K", "program": "The DFT code and BoltzTraP2 26.3.1", "known_error": "We have no test on f bands, whose masses depend strongly on the functional."}, "notes": ["A carrier's mass is the harmonic mean over directions.", "The distance to the next band is the least at one k-point, among the states within 0.1 eV of the edge.", "The remaining notes are on the crystal's structure and ground state.", "r²SCAN leaves the 4f electron of trivalent Ce at the Fermi level, which can make an insulator a metal. A partly filled 4f shell has several states in r²SCAN, and a calculation can end in one that is up to 0.1 eV per atom above the lowest."], "caution": "Some of these results are doubtful; see the notes after them.", "values": {"electron_mass_mₑ": 0.61, "electron_masses_by_direction_mₑ": {"along b": 0.36, "at 4° from [101]": 0.55, "at 5° from [10−1]": 3.0}, "electron_density_of_states_mass_mₑ": 1.1, "effective_density_of_conduction_states_at_300_K_per_cm3": 2.8e+19, "conduction_bottom_at": "Γ", "distance_to_the_next_conduction_band_eV": 0.0, "hole_mass_mₑ": 0.68, "hole_masses_by_direction_mₑ": {"along b": 0.53, "at 5° from a": 0.64, "at 5° from the normal to the ab plane": 1.1}, "hole_density_of_states_mass_mₑ": 0.96, "effective_density_of_valence_states_at_300_K_per_cm3": 2.4e+19, "valence_top_at": "Γ", "distance_to_the_next_valence_band_eV": 0.0}, "structure": {"cell": {"a": 7.088, "b": 4.094, "c": 7.191, "beta": 109.01}, "sites": [["Ca", "1a", 0, 0, 0], ["Ca", "1e", 0.5, 0.5, 0], ["Ce", "1f", 0, 0.5, 0.5], ["Hf", "1g", 0.5, 0, 0.5], ["As", "2m", 0.2574, 0, 0.7309], ["As", "2n", 0.2699, 0.5, 0.2747]], "relaxed_in": "r²SCAN", "starting_structure": "a calculated one from the Alexandria database"}, "ground_state": {"method": "r²SCAN", "program": "dft", "energy_above_hull_meV_per_atom": 18, "magnetic_order": "none"}, "notes_on_the_results": {"notes": ["The conduction band may be cerium's 4f, which r²SCAN misplaces.", "The remaining notes are on the crystal's structure and ground state.", "In r²SCAN, a gap as narrow as this crystal's is often half the real one, or less.", "Its Ce comes out tetravalent, with no moment, which is doubtful in a compound without N, O, F or Cl: in our tests Ce was trivalent in all 30 such compounds that had a gap and a measured structure, though most of their formulas ask for that. So the real crystal, if it exists, may have moments on Ce, and then a narrower gap or none, whatever the method's usual error."]}, "run_times": {"this_property": ["r²SCAN single point with band energies (8 atoms, 120 k-points, bands at 78 k-points): 40 s on 4 vCPUs (Intel Xeon).", "r²SCAN single point with band energies, 4 runs (8 atoms, 120 k-points): from 14 s (bands at 259 k-points) to 22 s (bands at 320 k-points) on 16 vCPUs (Intel Xeon), summing to 76 s.", "BoltzTraP2, band interpolation and Boltzmann transport (8 atoms, 10 bands, 597 irreducible k-points): 8 s on 4 vCPUs (Intel Xeon).", "Together these used 23 vCPU-minutes."]}}